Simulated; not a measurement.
{"formula": "Sr3SnO", "space_group": "Pm-3m", "property": "point defect", "of": {"defect": "Cl on O's site"}, "method": {"name": "r²SCAN+rVV10 supercell at one k-point, searched from several starting structures in PBEsol, relaxed in VASP, given its energies by single points in our DFT code, corrected for its size, and set against HSE06's band edges", "program": "VASP 6.6.1 for the supercells' structures, with our DFT code for their energies, our DFT code for the band edges and the permittivity, and pydefect 0.10.1 for the correction", "known_error": "Twenty donors' levels were 0.15 eV from measured ones on average, but the seven deeper than 0.1 eV were 0.4 off and the worst 1.4; formation energies were 0.5 eV off for Schottky and Frenkel pairs, nearly all in halides, and a like calculation of neutral oxygen vacancies was 0.8 eV off; those tests had no host whose gap r²SCAN closes. All those tests but the oxygen vacancies' had VASP's energies for the supercells, and not our DFT code's. The cells weren't relaxed again in our DFT code, which would usually change the energies only slightly."}, "notes": ["Cl₂ and O₂ are taken as no richer than at 1000 K and 1 bar, and all else is at 0 K.", "The values leave out spin–orbit coupling."], "caution": "Some of these results are doubtful; see the notes after them.", "structure": {"cell": {"a": 5.121}, "sites": [["Sr", "3c", 0, 0.5, 0.5], ["Sn", "1a", 0, 0, 0], ["O", "1b", 0.5, 0.5, 0.5]], "relaxed_in": "r²SCAN+rVV10", "starting_structure": "a calculated one from the Materials Project"}, "values": {"host_band_gap_eV": 0.16, "stable_charges": [1, 0], "further_charges_may_be_stable": true, "transition_levels": [{"charges": "+1/0", "above_valence_band_eV": 0.16, "below_conduction_band_eV": 0.0, "kind": "shallow donor"}], "formation_energy_with_fermi_level_at_valence_band_top_eV": {"+1": 1.02, "0": 1.18}, "formation_energy_with_fermi_level_in_mid_gap_eV": 1.1, "growth_for_these_energies": {"favours_the_defect": "most", "chemical_potentials_from_elements_at_0_K_eV": {"Cl": -4.44, "O": -6.41}, "in_equilibrium_with": ["elemental Sr", "solid Sr₂Sn from the Materials Project", "solid Sr₄OCl₆ from the Materials Project"]}}, "ground_state": {"method": "r²SCAN+rVV10", "program": "our DFT code", "energy_above_hull_meV_per_atom": 0, "magnetic_order": "none"}, "notes_on_the_results": {"notes": ["Charges from +1 to −1 were calculated, in a supercell of 50 atoms whose images lie 11.5 Å apart. There, at one mean-value k-point, away from Γ, VASP relaxed seven defect structures with PBEsol, and then, with r²SCAN+rVV10, the best at each charge that the defect held. A relaxation stops, often at its first step in the second functional, once it is predicted to gain under 4 meV more in the first or 8 meV in the second, and that gain is counted. One that runs out of steps may have up to 50 meV left. The size correction (after Kumagai and Oba) uses a static permittivity of 47, from our DFT code's perturbation theory with r²SCAN. That functional gives this crystal next to no gap, so the permittivity is a rough one, from a coarse k-mesh that avoids the points of high symmetry.", "Aligned by the mean electrostatic potential, HSE06's valence-band top lies 0.12 eV below r²SCAN+rVV10's, and its conduction-band bottom 0.04 eV above r²SCAN+rVV10's, whose gap is 0.00 eV with the supercell's settings. Since its bands meet or nearly do, r²SCAN+rVV10's edges needn't be the same states as HSE06's, so whatever rests on them is rough. Unless it is said below, a deep level stays put while those edges move, so its depth changes by that edge's shift.", "The formation energies and levels are from single points in our DFT code with r²SCAN+rVV10, at the same k-point, on the structures that VASP relaxed: the perfect cell's and the defect's at a charge of +1. The elements' energies are our DFT code's too, as the chemical potentials are. The structures, the spins, the orbitals that decide which states count and the band masses are VASP's. So are r²SCAN's own gap and band edges above.", "The level (+1/0) is shallow: no deeper state of its electron was found by a search that began in PBEsol, and a hydrogen-like model with a calculated band mass of 0.13 free-electron masses binds it by under 0.01 eV.", "At a charge of +1, it has 6 Sr at 2.78 Å, where O had 6 Sr at 2.56 Å.", "At a charge of −1 the extra electrons spread widely from each of the search's usual starting structures that settled in PBEsol, whose conduction band lies too low. So three distorted starting structures were relaxed again at a k-point where that band lies 0.44 eV higher. None gave a settled structure with those electrons localised in the gap. A DX centre isn't ruled out.", "With so narrow a gap in r²SCAN the bands are far from parabolic, so the band mass is rough, and so is a shallow level's depth. Only the nearest neighbours are listed, so longer bonds may be left out.", "The remaining notes are on the crystal's structure and ground state.", "The ground state's bands, in r²SCAN+rVV10, touch or overlap only slightly, and that functional can close a real gap."]}, "run_times": {"this_property": ["Our DFT code, r²SCAN single point, 2 runs (5 atoms): 6 s (5×5×5 k-mesh) and 9 s (686 k-points) on 4 vCPUs (AMD EPYC).", "Our DFT code, r²SCAN single point with band energies, 4 runs (5 atoms): from 5 s (128 k-points, bands at 4 k-points) to 22 s (500 k-points, bands at 204 k-points) on 4 vCPUs (AMD EPYC), summing to 47 s.", "Our DFT code, HSE06 single point (5 atoms, 108 k-points): 8 s on 16 vCPUs (AMD EPYC).", "Our DFT code, HSE06 single point with band energies, 3 runs (5 atoms, 108 k-points, bands at 2 k-points): 16 to 23 s each on 16 vCPUs (AMD EPYC), summing to 59 s.", "Our DFT code, r²SCAN DFPT permittivity and Born charges with their ground state (5 atoms, 54 k-points): 31 s on 4 vCPUs (AMD EPYC).", "Our DFT code, r²SCAN DFPT Γ-point phonons with their ground state (5 atoms, 54 k-points): 1.8 min on 4 vCPUs (AMD EPYC).", "pydefect, finite-size charge corrections, 6 runs: 2 s each on 4 vCPUs (Intel Xeon), summing to 12 s.", "Our DFT code, r²SCAN+rVV10 single point, 2 runs (50 atoms, 1 k-point): 11 s and 30 s (charged cell) on 4 vCPUs (Intel Xeon).", "Our DFT code, r²SCAN+rVV10 single point with band energies (5 atoms, 128 k-points, bands at 4 k-points): 6 s on 4 vCPUs (Intel Xeon).", "Its runs, timed or not, include those on the perfect crystal, and any on an element, but not those behind its hull of competing phases."]}}